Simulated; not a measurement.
{"formula": "Cd3O2", "space_group": "Cc", "property": "electric field gradients and quadrupole couplings", "method": {"name": "r²SCAN", "program": "dft", "known_error": "In our tests on 74 crystals, 83 quadrupole couplings of various elements lay typically 10% from the measured ones, and within 25% four times in five, though small ones can be far off."}, "notes": ["The gradients are for atoms at rest. Vzz is the tensor's principal value of largest size. A coupling is the size of eQVzz/h, for the isotope's tabulated quadrupole moment Q (Stone, IAEA, INDC(NDS)-0833, 2021). A site's number counts its element's sites in the structure's order.", "The remaining notes are on the crystal's structure and ground state.", "The gap of an oxide of Zn, Cd, In or tetravalent Sn in r²SCAN is often half the real one."], "caution": "Some of these results are doubtful; see the notes after them.", "structure": {"cell": {"a": 5.826, "b": 10.12, "c": 5.962, "beta": 109.21}, "sites": [["Cd", "4a", 0.0011, 0.062, 0.0092], ["Cd", "4a", 0, 0.2221, 0.5], ["Cd", "4a", 0.4278, 0.082, 0.4991], ["O", "4a", 0.1052, 0.2499, 0.893], ["O", "4a", 0.1095, 0.414, 0.3937]], "relaxed_in": "r²SCAN", "starting_structure": "a calculated one from the Alexandria database"}, "values": {"sites": {"Cd1": {"Vzz_1e21_V_per_m2": 14.2, "asymmetry": 0.16}, "Cd2": {"Vzz_1e21_V_per_m2": 3.2, "asymmetry": 0.83}, "Cd3": {"Vzz_1e21_V_per_m2": 3.21, "asymmetry": 0.47}, "O1": {"Vzz_1e21_V_per_m2": -1.79, "asymmetry": 0.32, "Vzz_axis": "at 80° to its shortest bond (to Cd)", "isotope": "17O", "quadrupole_coupling_size_MHz": 1.11, "highest_NQR_line_MHz": 0.326}, "O2": {"Vzz_1e21_V_per_m2": -2.21, "asymmetry": 0.56, "Vzz_axis": "at 77° to its shortest bond (to Cd)", "isotope": "17O", "quadrupole_coupling_size_MHz": 1.37, "highest_NQR_line_MHz": 0.39}}}, "ground_state": {"method": "r²SCAN", "program": "dft", "energy_above_hull_meV_per_atom": 89, "magnetic_order": "none"}, "notes_on_the_results": {"notes": ["By Löwdin's projections, O1's p orbital along the axis of Vzz holds 1.81 electrons, and the two across it 1.77 each on average; O2's p orbital along the axis of Vzz holds 1.82 electrons, and the two across it 1.77 each on average. These counts move charge from anions to cations, so they compare only between sites with like neighbours, and to about 0.03 electron. In our tests an imbalance of under 0.2 electron followed the gradient poorly.", "Where the asymmetry is near 1, Vzz's sign and axis say little."]}, "run_times": {"this_property": ["r²SCAN single point with electric field gradients (10 atoms, 240 k-points): 43 s on 4 vCPUs (Intel Xeon).", "r²SCAN single point (10 atoms, 240 k-points): 61 s on 4 vCPUs (Intel Xeon).", "Together these used 6.9 vCPU-minutes."]}}